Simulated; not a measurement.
{"formula": "RhPdPtSb", "space_group": "P4/nmm", "property": "optical response and colour of a metal", "method": {"name": "r²SCAN", "program": "dft", "known_error": "In our tests on 21 metals, its reflectance near 633 nm missed the measured one by 4 percentage points in the median, but by 19 to 28 in copper, TiN and AuAl₂, and in an earlier test by 38 in VN."}, "notes": ["The spectrum is that of independent particles, without local fields or spin–orbit coupling. The free electrons' damping isn't calculated, but taken as 0.1 eV. The transitions between bands are smeared by 0.1 eV, and their lifetimes, which would smooth peaks and dips, are left out.", "A reflectance is a flat surface's at normal incidence, and the colour is that of its mirror reflection in daylight. They and ε are means over polarisations. The film is free-standing and has that mean ε, and the sunlight is AM1.5G. The sphere is far smaller than the wavelength, and a value for a range is a mean over photon energy.", "The lowest plasmon is taken as the first energy at which ε₁ rises through zero with an ε₂ under 2, or under 5 if that zero is sharp. The strongest peak of energy loss can lie far higher."], "values": {"unscreened_plasma_energy_of_free_electrons_eV": 4.5, "least_unscreened_plasma_energy_over_polarisations_eV": 4.01, "polarisation_of_plasmon_and_onset": "along c", "lowest_plasmon_eV": 7.55, "interband_onset_eV": null, "reflectance_percent": {"450 nm": 51, "550 nm": 55, "633 nm": 58, "650 nm": 59}, "permittivity_at_633_nm": {"ε1": -4.3, "ε2": 19}, "interband_ε2": {"0.5 eV": 50, "0.75 eV": 39, "1 eV": 31, "1.25 eV": 28, "1.5 eV": 27, "2 eV": 19, "3 eV": 12, "5 eV": 8.4}, "plasmonic_quality_−ε1/ε2_at_633_nm": 0.22, "colour_CIELAB": {"L*": 79, "a*": 0, "b*": 4, "C*": 4}, "sunlight_absorbed_by_an_opaque_piece_percent": 39, "daylight_through_a_10_nm_film_percent": 25, "width_of_hyperbolic_range_eV": 0.0, "absorption_of_a_small_sphere_in_water_um2_per_um3": {"400 to 700 nm": 17, "700 to 1350 nm": 4.9}, "mean_interband_ε2_from_800_to_2500_nm": 33}, "structure": {"origin_choice": 2, "cell": {"a": 4.15, "c": 7.401}, "sites": [["Rh", "2a", 0.75, 0.25, 0], ["Pd", "2c", 0.25, 0.25, 0.2525], ["Pt", "2b", 0.75, 0.25, 0.5], ["Sb", "2c", 0.25, 0.25, 0.7674]], "relaxed_in": "r²SCAN", "starting_structure": "a calculated one from the Alexandria database"}, "ground_state": {"method": "r²SCAN", "program": "dft", "energy_above_hull_meV_per_atom": 84, "magnetic_order": "none"}, "notes_on_the_results": {"notes": ["The free electrons' plasma energy is 4.50 eV (4.0 across c and 5.4 along c). The plasmon is given for light polarised along c, where the crystal conducts best. That polarisation's ε₁ first rises through zero at 3.65 eV, but with an ε₂ of 8.6 that is too damped to count as a plasmon. The lowest zero that is sharp, or has little loss, is the plasmon at 7.55 eV. By axis, the lowest plasmons are: none under 8 eV (a zero at 1.19 eV is too damped) across c and 7.55 eV (a zero at 3.65 eV is too damped) along c.", "For light polarised along c, the ε₂ of the transitions between bands is already over 1 at 0.3 eV, the lowest energy that is looked at, so no onset is given. A clear window, in which it stays under 1 just above the plasmon, is looked for only where the plasmon lies under 5 eV.", "At 633 nm, depending on the polarisation, it reflects 57% across c and 61% along c, a contrast of 4 points.", "The absorption of a small sphere of it in water has no strong, clear peak between 0.5 and 5 eV, but rises to 52 μm² per μm³ by 5 eV. The sphere's plasmon needs ε₁ near −3.5 and a small ε₂.", "From 4.77 eV to 5.36 eV, ε₁ is negative for one polarisation and positive for another, and that is the widest of several such stretches. But to count as hyperbolic it has to be larger in size than ε₂ in both, and no such range is 0.05 eV wide. Within that stretch it comes nearest at 4.96 eV, where ε is 1.2 + 8.9i across c and −0.79 + 8.1i along c."]}, "run_times": {"this_property": ["r²SCAN single point with independent-particle optics (8 atoms, 486 k-points, 139 bands, k·p interpolation between the k-points): 2.8 min on 4 vCPUs (Intel Xeon)."]}}